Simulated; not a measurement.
{"formula": "YAu4GaAl2", "space_group": "R-3m", "property": "plasma frequency and Fermi velocity", "method": {"name": "r²SCAN", "program": "The DFT code and BoltzTraP2 26.3.1", "known_error": "In our tests on 28 metals, its plasma frequencies missed the measured ones by 13% in the median and were mostly too high, most of all in the magnets Fe and FeSn, at 1.7 and 2.6 times the measured."}, "notes": ["BoltzTraP2 interpolated the bands from 438 irreducible k-points. The sums over the Fermi surface are at 300 K, without spin–orbit coupling. The plasma frequency is Drude's, unscreened. All electrons are taken to have one mean free path λ, which isn't calculated. Correlations that make electrons heavier are left out."], "values": {"plasma_frequency_eV": 5.54, "rms_fermi_velocity_1e5_m_per_s": 8.72, "resistivity_times_mean_free_path_1e-16_ohm_m2": 14.7, "lowest_plasma_frequency_eV": 2.97, "highest_plasma_frequency_eV": 6.45, "resistivity_times_mean_free_path_along_best_axis_1e-16_ohm_m2": 11.2, "resistivity_times_mean_free_path_along_worst_axis_1e-16_ohm_m2": 38.8}, "structure": {"cell": {"a": 4.286, "c": 28.399}, "sites": [["Y", "3a", 0, 0, 0], ["Au", "6c", 0, 0, 0.1244], ["Au", "6c", 0, 0, 0.3952], ["Ga", "3b", 0, 0, 0.5], ["Al", "6c", 0, 0, 0.2444]], "relaxed_in": "r²SCAN", "starting_structure": "a calculated one from the Alexandria database"}, "ground_state": {"method": "r²SCAN", "program": "dft", "energy_above_hull_meV_per_atom": 105, "magnetic_order": "none"}, "notes_on_the_results": {"notes": ["The plasma frequency is 6.45 eV in the ab plane and 2.97 along c, with a root mean square of 5.54. On their own k-mesh, these sums have 0.29 states per eV and atom at the Fermi level.", "The resistivity times λ is 11.2 × 10⁻¹⁶ Ω m² in the ab plane and 38.8 along c, with a harmonic mean of 14.7."]}, "run_times": {"this_property": ["r²SCAN single point with band energies (8 atoms, 392 k-points, bands at 66 k-points): 8 s on 4 vCPUs (AMD EPYC).", "r²SCAN single point with band energies, 4 runs (8 atoms, 392 k-points): from 9 s (bands at 144 k-points) to 15 s (bands at 320 k-points) on 16 vCPUs (AMD EPYC), summing to 47 s.", "BoltzTraP2, band interpolation and Boltzmann transport, 3 runs (8 atoms, 6 bands): from 13 s (66 irreducible k-points) to 13 s (438 irreducible k-points) on 4 vCPUs (Intel Xeon), summing to 39 s.", "Together these used 16 vCPU-minutes."]}}